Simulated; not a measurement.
{"formula": "BaSrFe4O8", "space_group": "Cmc2_1", "property": "electric field gradients and quadrupole couplings", "method": {"name": "r²SCAN+U (U = 2.5 eV on Fe)", "program": "dft", "known_error": "In our tests on 74 crystals, none a known magnet or with a U, 83 quadrupole couplings lay typically 10% from the measured ones, but small ones can be far off, and in four salts with nearly degenerate d orbitals Fe's Mössbauer splittings were mostly 1.6 to 3 times too large."}, "notes": ["The gradients are for atoms at rest. Vzz is the tensor's principal value of largest size. A coupling is the size of eQVzz/h, for the isotope's tabulated quadrupole moment Q (Stone, IAEA, INDC(NDS)-0833, 2021). A site's number counts its element's sites in the structure's order.", "The gradients are those of the magnetic state, whose order, uneven filling of the orbitals or slight distortion can give a site a gradient or an asymmetry that the structure's symmetry forbids. Where it makes a site's atoms differ, the largest is given. An NQR line leaves out the hyperfine field of that order, which would split it.", "The remaining notes are on the crystal's structure and ground state.", "In our tests on oxides, the gap in r²SCAN with a U missed measured ones by 0.5 eV on average, and was about as often too wide as too narrow.", "r²SCAN+U can choose the wrong magnetic order, or give one to a crystal that really has none."], "caution": "Some of these results are doubtful; see the notes after them.", "values": {"sites": {"Ba": {"Vzz_1e21_V_per_m2": 4.25, "asymmetry": 0.09, "isotope": "137Ba", "quadrupole_coupling_size_MHz": 24.3, "highest_NQR_line_MHz": 12.2}, "Sr": {"Vzz_1e21_V_per_m2": -7.28, "asymmetry": 0.4, "isotope": "87Sr", "quadrupole_coupling_size_MHz": 53.7, "highest_NQR_line_MHz": 8.83}, "Fe1": {"Vzz_1e21_V_per_m2": 2.91, "asymmetry": 0.95}, "Fe2": {"Vzz_1e21_V_per_m2": 2.16, "asymmetry": 0.39}, "O1": {"Vzz_1e21_V_per_m2": 5.59, "asymmetry": 0.05, "Vzz_axis": "along a (towards a neighbouring Fe)", "isotope": "17O", "quadrupole_coupling_size_MHz": 3.46, "highest_NQR_line_MHz": 1.04}, "O2": {"Vzz_1e21_V_per_m2": 4.56, "asymmetry": 0.39, "Vzz_axis": "along a", "isotope": "17O", "quadrupole_coupling_size_MHz": 2.82, "highest_NQR_line_MHz": 0.823}, "O3": {"Vzz_1e21_V_per_m2": 3.32, "asymmetry": 0.65, "Vzz_axis": "along b", "isotope": "17O", "quadrupole_coupling_size_MHz": 2.05, "highest_NQR_line_MHz": 0.576}, "O4": {"Vzz_1e21_V_per_m2": 3.42, "asymmetry": 0.75, "Vzz_axis": "at 31° to its shortest bond (to Fe)", "isotope": "17O", "quadrupole_coupling_size_MHz": 2.12, "highest_NQR_line_MHz": 0.583}, "O5": {"Vzz_1e21_V_per_m2": 3.43, "asymmetry": 0.99, "isotope": "17O", "quadrupole_coupling_size_MHz": 2.12, "highest_NQR_line_MHz": 0.562}}}, "structure": {"cell": {"a": 8.167, "b": 18.859, "c": 5.389}, "sites": [["Ba", "4a", 0, 0.1151, 0], ["Sr", "4a", 0, 0.3684, 0.4679], ["Fe", "8b", 0.2159, 0.2094, 0.4721], ["Fe", "8b", 0.2302, 0.0434, 0.4903], ["O", "4a", 0, 0.046, 0.4862], ["O", "4a", 0, 0.2136, 0.3772], ["O", "8b", 0.1988, 0.3738, 0.8323], ["O", "8b", 0.209, 0.4602, 0.3243], ["O", "8b", 0.222, 0.2054, 0.8195]], "relaxed_in": "r²SCAN+U (U = 2.5 eV on Fe)", "starting_structure": "a calculated one from the Alexandria database"}, "ground_state": {"method": "r²SCAN+U", "program": "dft", "energy_above_hull_meV_per_atom": 13, "magnetic_order": "antiferromagnetic"}, "notes_on_the_results": {"notes": ["By Löwdin's projections, O1's p orbital along the axis of Vzz holds 1.63 electrons, and the two across it 1.75 each on average; O2's p orbital along the axis of Vzz holds 1.63 electrons, and the two across it 1.74 each on average; O5's p orbital along the axis of Vzz holds 1.67 electrons, and the two across it 1.73 each on average. These counts move charge from anions to cations, so they compare only between sites with like neighbours, and to about 0.03 electron. In our tests an imbalance of under 0.2 electron followed the gradient poorly.", "Where the asymmetry is near 1, Vzz's sign and axis say little.", "The remaining notes are on the crystal's structure and ground state.", "The crystal lies 13 meV per atom above another structure of this formula, a measured one (COD 2106662) in space group P-31m."]}, "run_times": {"this_property": ["r²SCAN+U single point with electric field gradients (56 atoms, 48 k-points, spin-polarised): 1.9 min on 16 vCPUs (AMD EPYC).", "r²SCAN+U single point (56 atoms, 48 k-points, spin-polarised): 3.4 min on 16 vCPUs (AMD EPYC).", "Together these used 85 vCPU-minutes."]}}